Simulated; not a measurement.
{"reaction": "[IrCl₅(H₂O)]⁻ + e⁻ ⇌ [IrCl₅(H₂O)]²⁻", "what": "Reduction of Ir(IV) with 5 × chloride, at a net charge of −1, to Ir(III), with no proton", "ligand": {"name": "chloride", "as_a_neutral_molecule": "HCl", "SMILES_without_its_movable_protons,_and_with_its_donors_numbered": "[Cl-:1]"}, "about": "An equilibrium in water at 25 °C and infinite dilution, of the sort that decides what wet etches, cleans and polishes dissolve and keep in solution. A complex here has one central atom, and is given in its lowest form found, with whatever number of bound waters that has. Ions and ligands are crossed to fill series, so many of these species would really precipitate, polymerise or react further, or form too slowly to be seen, and none of that is considered.", "series": ["Reduction of M(IV) with 5 × chloride, at a net charge of −1, to M(III), with no proton", "Reduction of Ir(IV) with 5 × L, at a net charge of −1, to Ir(III), with no proton", "Reduction of Ir(IV) with n × chloride, at a net charge of +4 − n, to Ir(III), with no proton", "Reduction of Ir(IV) with 5 × chloride, at a net charge of q, to Ir(III), with no proton"], "method": {"solvent": "There are two models of the water, both inside a continuum. The fuller one gives each solute 12 explicit outer waters, beyond any that are bound to its centre. The other has no outer waters. The continuum has no hydrogen bonds, and hydrates small or highly charged ions too weakly, so without outer waters a reaction that neutralises charge is often too favourable by many powers of ten.", "structures": "The learned potential OrbMol-v2, with a cheap continuum and corrections from DFT, searched the number of bound waters, the donors, the protons' places, the shape and the conformation. The lowest forms were then relaxed in B3LYP-D4 by PySCF, in C-PCM water with SMD's radii, with def2-SVP on H to F, def2-TZVP on heavier atoms (less the main groups' f functions), and diffuse functions on N, chalcogens and halogens. They were ranked by their free energy in ωB97M-V, the main method, less 8 kJ/mol for each bound water, which is our estimate of its gain from outer waters. The lowest was given outer waters, as were any close second and any likely form with one or two more bound waters, which may last only among outer ones. The lowest of those was then taken, by that method and the potential's vibrations, or by DFT's own where those were in doubt. It's used in every method. The model with no outer waters uses the form from which that cluster was begun, which needn't be its own lowest. Except under its clusters, a species is described below as it is with no outer waters.", "outer_waters": "The learned potential searched about 250 arrangements of the outer waters on that form, and B3LYP-D4 relaxed the whole of the likeliest cluster in which the solute keeps its protons and ligands. Its vibrations are from one-sided differences of DFT's forces, less the potential's estimate of their anharmonic error. A solute X has the chemical potential of X(H₂O)₁₂, less that of (H₂O)₁₂ at a twelfth of the liquid's concentration. One minimum so stands for the liquid's many arrangements. Bound waters may come off as it relaxes, which leaves more than 12 outer ones, and those further ones are subtracted at water's own chemical potential. The solute's conformation isn't searched again among the waters, so it may keep an inner hydrogen bond that they would really open. A free ligand, or an ion with only water's ligands, usually has the mean of two or three independent searches. Any CCSD(T) value with outer waters is ωB97M-V's, plus what CCSD(T) changes in the reaction without them, in which each proton is for this counted as H₃O⁺ less H₂O. There is none if a species has another form among the waters.", "free_energies": "All methods share the terms for nuclear motion: a rigid rotor with B3LYP-D4's unscaled harmonic vibrations, from differences of its forces, with Grimme's free-rotor entropy for modes under about 100 cm⁻¹. Small imaginary wavenumbers, which waters' nearly free turns often give, count as real. The terms include the spin's multiplicity and the symmetry number, which for a complex and its clusters is that of its donors on the nearest ideal polyhedron, halved if it's chiral and its ligand isn't. A linear complex has the whole molecule's, if that is larger. Other forms, conformers and orbital degeneracy aren't counted. Solutes are at 1 mol/L, and water is the pure liquid.", "stand_ins": "So it searched again, with a closed-shell element standing in for the centre, for the forms and outer waters of [IrCl₅(H₂O)]⁻, and for the forms and outer waters of [IrCl₅(H₂O)]²⁻. DFT relaxed both results with the real element, and the second was taken if it was clearly lower or a new form.", "energies": "Final energies are single points by PySCF, in the def2-TZVPD basis with density fitting, in SMD's continuum of water at 25 °C, with SMD18's radii for Br and I and at least 2 Å for each metal. Elements past Kr have def2's scalar-relativistic core potentials, and there is no other relativity, no spin–orbit coupling and no counterpoise correction. The second continuum is C-PCM, with 1.2 times the van der Waals radii (1.32 Å for H, and at least 2.4 Å for metals) and no surface tensions. The values in a vacuum are on the same structures. There most ions with two or more negative charges don't bind their last electrons, which only the basis holds in. ωB97M-V was repeated in def2-QZVPPD, as a check of the basis. Psi4 repeated ωB97M-V as a second code, with PCMSolver's IEF-PCM on the same spheres, in the median of five tilings. It began from PySCF's orbitals in a small basis, and took from PySCF SMD's surface tensions and any core potentials' integrals. Open shells are unrestricted. Several fillings of the centre's open shell were tried where its levels lie close.", "water": "With outer waters, a water molecule's chemical potential is the step from (H₂O)₁₂ to (H₂O)₁₃, by the means of about 16 searches of each. Without them, it's that of one molecule in the continuum, at 55.34 mol/L.", "protons": "With outer waters, the proton's chemical potential is calculated, as the step from (H₂O)₁₂ to H⁺(H₂O)₁₂. Without them it isn't calculated: its hydration free energy is −1112.5 kJ/mol, which Tissandier and colleagues derived from measurements (as given by Kelly, Cramer and Truhlar, J. Phys. Chem. B 111, 408).", "electrons": "The electron is at the standard hydrogen electrode, with H₂ gas at 1 bar calculated in the same method.", "properties": "Charges, spins and Wiberg's bond orders are of ωB97M-V's orbitals in SMD, in intrinsic atomic orbitals that are built on the free atoms' Hartree–Fock orbitals. The frontier levels are that calculation's too, where the lowest empty one is often a diffuse state, and the dipole is about the centre of mass.", "tests": "Of 464 species that were searched again with twice the starts, 13 came out over 14 kJ/mol lower with outer waters, which is 2.5 powers of ten in a constant, and 13 as much higher. The largest fall was 25 kJ/mol. Of 925 searches of outer waters on ions that had several, 1 ended over 25 kJ/mol above their middle one, or the lower of two. Such a stray is left out, but wouldn't be noticed in a complex with a ligand, which nearly always has only one. In 189 reactions with no outer waters, ωB97M-V/def2-QZVPPD was 2.9 kJ/mol from the main method on average (4.2% of their free energies' mean size). In 189 reactions with no outer waters, ωB97M-V by Psi4 was 0.9 kJ/mol from the main method on average (1.3% of their free energies' mean size).", "runs": "The runs below include those on rival forms, whose warnings needn't apply to the forms that are used."}, "results": [{"model": "with 12 outer waters", "equation": "[IrCl₅(H₂O)]⁻ + e⁻ ⇌ [IrCl₅(H₂O)]²⁻", "known_error": "Against 76 potentials that were measured, or follow from measured constants, ωB97M-V's values with 12 outer waters were 0.20 V off on average (34% of their mean size), with a mean error of +0.12. The other methods' average misses were: PBE0-D3(BJ) 0.19, r²SCAN-D4 0.31, CCSD(T) 0.08 (on 12). Between like-charged cases that differ only in the ion or the ligand, the 104 changes were off by 35% of their measured mean size, and 96% of the 83 of 0.2 V or more had the right sign. Within one oxidation state, the 46 changes were off by 14% of their measured mean size, and 100% of the 35 of 0.2 V or more had the right sign. The check of ωB97M-V, whose marks were 0.3 V, 50% and 85%, was passed. For the 4 with this case's charges, the mean error was +0.44. For the 6 with this ligand, the mean error was +0.02, with a standard deviation of 0.19. Too few have this ion to give an error for those.", "scatter": "Independent searches of one solute's outer waters scatter by about 6 kJ/mol, which here is a standard deviation of about 0.08 in the value.", "standard potential against the hydrogen electrode, in V": {"ωB97M-V": 1.4, "PBE0-D3(BJ)": 1.12, "r²SCAN-D4": 0.8}, "agreement": "The 3 methods agree in sign, and span 0.60, or 43% of ωB97M-V's value. They share the structures and the model of the water, whose errors aren't in that spread."}, {"model": "with no outer waters", "equation": "[IrCl₅(H₂O)]⁻ + e⁻ ⇌ [IrCl₅(H₂O)]²⁻", "known_error": "Against 76 potentials that were measured, or follow from measured constants, ωB97M-V's values with no outer waters were 0.47 V off on average (83% of their mean size), with a mean error of +0.43. The other methods' average misses were: PBE0-D3(BJ) 0.36, r²SCAN-D4 0.27, LC-ωPBE-D3(BJ) 0.44, CCSD(T) 0.29 (on 12). Between like-charged cases that differ only in the ion or the ligand, the 104 changes were off by 29% of their measured mean size, and 99% of the 83 of 0.2 V or more had the right sign. Within one oxidation state, the 46 changes were off by 18% of their measured mean size, and 100% of the 35 of 0.2 V or more had the right sign. The check of ωB97M-V, whose marks were 0.3 V, 50% and 85%, was missed. For the 4 with this case's charges, the mean error was +0.18. For the 6 with this ligand, the mean error was +0.51, with a standard deviation of 0.38. Too few have this ion to give an error for those.", "standard potential against the hydrogen electrode, in V": {"ωB97M-V": 1.29, "PBE0-D3(BJ)": 0.79, "r²SCAN-D4": 0.54, "LC-ωPBE-D3(BJ)": 1.01}, "agreement": "The 4 methods agree in sign, and span 0.75, or 58% of ωB97M-V's value. They share the structures and the model of the water, whose errors aren't in that spread.", "in_another_continuum": {"ωB97M-V in C-PCM": 1.62}, "repeats": {"ωB97M-V": 1.288, "ωB97M-V/def2-QZVPPD": 1.212, "ωB97M-V by Psi4": 1.285}}], "free_energy's_parts_kJ_per_mol, with H₂ as the reductant": {"ωB97M-V energy in a vacuum": 1507.2, "ωB97M-V SMD solvation": -502.1, "the protons' cited hydration": -1112.5, "B3LYP-D4 nuclear motion, with spin and symmetry": -16.8, "total with no outer waters": -124.3, "ωB97M-V change to the model with outer waters": -10.5, "total with 12 outer waters": -134.7}, "species": [{"species": "[IrCl₅(H₂O)]⁻", "spin": "doublet", "spins_tried": ["doublet"], "ωB97M-V_⟨S²⟩": 0.755, "coordination_number": 6, "shape": "octahedral", "opposite_each_other": ["Cl and Cl", "Cl and Cl", "Cl and H₂O"], "bonds_to_the_centre": [{"donor": "Cl", "B3LYP-D4_lengths_Å": [2.338, 2.343, 2.344, 2.346, 2.347], "ωB97M-V_bond_orders": [0.62, 0.58, 0.58, 0.57, 0.57]}, {"donor": "H₂O", "B3LYP-D4_lengths_Å": [2.146], "ωB97M-V_bond_orders": [0.28]}], "ωB97M-V_charges_e": {"Ir": 1.23, "Cl, on average": -0.49, "H₂O": 0.2}, "ωB97M-V_spin_on_the_centre": 0.8, "most_positive_proton": {"on": "O", "ωB97M-V_charge_e": 0.441, "B3LYP-D4_bond_length_Å": 0.975}, "ωB97M-V_levels_eV": {"highest filled": -9.507, "lowest empty": -2.746}, "ωB97M-V_dipole_D": 8.68, "ωB97M-V_SMD_solvation_energy_kJ_per_mol": -228.9, "B3LYP-D4_zero_point_energy_kJ_per_mol": 82.9, "symmetry_number": 4, "searched": {"relaxations by the learned potential": 704, "constitutions ranked by DFT": 13, "forms that DFT began to relax": 15}, "B3LYP-D4_harmonic_wavenumbers_cm⁻¹": "105 115 117 134 137 150 168 171 184 190 266 300 301 330 336 390 640 771 1616 3684 3752", "B3LYP-D4_atoms_Å": "Ir 0.000 0.000 0.000; Cl -1.136 -0.285 2.034; Cl 1.171 0.400 -1.991; Cl -1.916 0.976 -0.938; Cl -0.634 -2.126 -0.737; Cl 1.949 -0.865 0.972; O 0.599 1.948 0.673; H 0.392 2.078 1.617; H 0.114 2.655 0.206", "its_clusters_with_outer_waters": [{"hydrogen_bonds_given_to_the_outer_waters": 2, "hydrogen_bonds_taken_from_them": 5, "ωB97M-V_charge_on_them_e": 0.04, "B3LYP-D4_bonds_to_the_centre_Å": {"Cl": [2.3, 2.352, 2.367, 2.368, 2.397], "H₂O": [2.046]}, "ωB97M-V_chemical_potential_less_that_with_no_outer_waters_kJ_per_mol": -16.3}], "the_first_cluster's_B3LYP-D4_atoms_Å": "Ir 0.000 0.000 0.000; Cl -0.276 0.778 2.219; Cl 0.384 -0.679 -2.219; Cl -1.042 1.963 -0.815; Cl -2.017 -1.104 0.063; Cl 1.113 -1.945 0.851; O 1.813 0.945 -0.066; H 2.439 0.777 0.718; H 1.854 1.957 -0.292; O 1.130 3.839 2.084; H 2.039 3.644 2.413; H 0.657 2.991 2.164; O 3.935 -2.200 -0.732; H 3.088 -2.109 -0.253; H 3.812 -2.998 -1.305; O 3.776 3.182 2.641; H 3.735 2.207 2.458; H 4.223 3.275 3.496; O 5.877 1.484 -0.874; H 6.621 1.593 -1.485; H 5.149 1.058 -1.406; O 3.478 0.602 1.905; H 3.084 0.080 2.646; H 4.281 0.104 1.594; O 3.315 -4.309 -2.366; H 2.341 -4.247 -2.212; H 3.565 -5.189 -2.046; O 2.051 3.436 -0.502; H 1.642 3.741 0.343; H 3.021 3.601 -0.375; O 2.114 -0.627 3.953; H 2.175 -1.595 3.925; H 1.260 -0.424 3.525; O 4.703 3.815 0.079; H 4.537 3.654 1.034; H 5.167 3.007 -0.242; O 5.643 -0.677 0.887; H 5.177 -1.316 0.305; H 5.896 0.058 0.285; O 0.624 -3.900 -1.850; H 0.525 -2.950 -2.061; H 0.582 -3.910 -0.879; O 3.830 0.209 -2.076; H 3.928 -0.699 -1.700; H 3.044 0.543 -1.605"}, {"species": "[IrCl₅(H₂O)]²⁻", "spin": "singlet", "spins_tried": ["singlet"], "coordination_number": 6, "shape": "octahedral", "opposite_each_other": ["Cl and Cl", "Cl and Cl", "Cl and H₂O"], "bonds_to_the_centre": [{"donor": "Cl", "B3LYP-D4_lengths_Å": [2.363, 2.405, 2.406, 2.409, 2.409], "ωB97M-V_bond_orders": [0.56, 0.46, 0.46, 0.45, 0.45]}, {"donor": "H₂O", "B3LYP-D4_lengths_Å": [2.147], "ωB97M-V_bond_orders": [0.28]}], "ωB97M-V_charges_e": {"Ir": 0.94, "Cl, on average": -0.62, "H₂O": 0.17}, "most_positive_proton": {"on": "O", "ωB97M-V_charge_e": 0.426, "B3LYP-D4_bond_length_Å": 0.976}, "ωB97M-V_levels_eV": {"highest filled": -8.151, "lowest empty": 0.8}, "ωB97M-V_dipole_D": 8.31, "ωB97M-V_SMD_solvation_energy_kJ_per_mol": -731.0, "B3LYP-D4_zero_point_energy_kJ_per_mol": 81.5, "symmetry_number": 4, "searched": {"relaxations by the learned potential": 528, "constitutions ranked by DFT": 12, "forms that DFT began to relax": 15}, "B3LYP-D4_harmonic_wavenumbers_cm⁻¹": "103 121 124 136 138 139 149 169 175 186 268 268 275 288 304 383 662 727 1597 3671 3737", "B3LYP-D4_atoms_Å": "Ir 0.000 0.000 0.000; Cl 0.891 2.170 -0.287; Cl 0.211 -0.541 -2.337; Cl 2.183 -0.927 0.403; Cl -0.293 0.342 2.364; Cl -2.265 0.731 -0.377; O -0.838 -1.964 0.225; H -0.696 -2.436 -0.616; H -1.805 -1.853 0.285", "its_clusters_with_outer_waters": [{"hydrogen_bonds_given_to_the_outer_waters": 2, "hydrogen_bonds_taken_from_them": 9, "ωB97M-V_charge_on_them_e": -0.3, "B3LYP-D4_bonds_to_the_centre_Å": {"Cl": [2.376, 2.388, 2.4, 2.413, 2.421], "H₂O": [2.104]}, "ωB97M-V_chemical_potential_less_that_with_no_outer_waters_kJ_per_mol": -33.8}], "the_first_cluster's_B3LYP-D4_atoms_Å": "Ir 0.000 0.000 0.000; Cl 1.547 1.802 -0.090; Cl 0.273 -0.413 -2.362; Cl 1.788 -1.530 0.406; Cl -0.275 0.288 2.367; Cl -1.846 1.503 -0.442; O -1.341 -1.616 0.134; H -1.661 -1.938 -0.742; H -2.158 -1.516 0.705; O -5.563 -0.618 -0.002; H -4.930 -1.110 0.570; H -5.082 -0.532 -0.853; O -3.365 0.587 3.213; H -2.425 0.692 2.957; H -3.867 1.124 2.555; O -2.159 -2.493 -2.336; H -2.849 -1.789 -2.405; H -1.356 -2.075 -2.704; O -3.825 -0.320 -2.201; H -3.198 0.279 -1.740; H -4.074 0.149 -3.012; O 0.931 3.583 -2.694; H 0.161 3.139 -3.109; H 1.111 3.032 -1.903; O -3.558 -1.626 1.601; H -3.526 -0.888 2.260; H -3.487 -2.455 2.135; O -3.070 -3.785 3.208; H -2.119 -3.507 3.270; H -3.048 -4.651 2.773; O -4.704 1.808 1.094; H -3.854 1.865 0.618; H -5.117 0.994 0.717; O -1.301 2.052 -3.602; H -0.817 1.222 -3.403; H -1.775 2.206 -2.765; O 0.286 -4.284 0.934; H 0.718 -3.475 0.586; H -0.527 -4.398 0.389; O -0.481 -2.920 3.226; H -0.186 -3.425 2.430; H -0.439 -1.982 2.953; O -2.066 -4.704 -0.558; H -2.144 -3.977 -1.212; H -2.788 -4.542 0.069"}], "run_times": ["a search by a learned potential (OrbMol-v2, with a cheap continuum), with single points by B3LYP-D4 in C-PCM water in PySCF, 3 runs (3 to 12 atoms): 18 to 83 s each on 8 vCPUs (AMD EPYC, Intel Xeon).", "relaxation of the likeliest forms by B3LYP-D4 in C-PCM water, in PySCF, 6 runs (9 to 12 atoms): 159 to 1,289 s each on 8 vCPUs (AMD EPYC, Intel Xeon).", "a search by a learned potential (OrbMol-v2, with a cheap continuum), with single points and forces by B3LYP-D4 in C-PCM water in PySCF, 3 runs (12 atoms): 186 to 209 s each on 8 vCPUs (AMD EPYC).", "a search by a learned potential (OrbMol-v2, with a cheap continuum and a closed-shell stand-in for the centre), with single points and forces by B3LYP-D4 in C-PCM water in PySCF, 2 runs (9 to 12 atoms): 157 to 163 s each on 8 vCPUs (AMD EPYC, Intel Xeon).", "relaxation of the likeliest forms by B3LYP-D4 in C-PCM water, in PySCF (3 atoms): 17 s on 4 vCPUs (AMD EPYC).", "vibrations by B3LYP-D4 in C-PCM water, in PySCF, 2 runs (2 to 3 atoms): 5 to 7 s each on 4 vCPUs (AMD EPYC).", "def2-TZVPD single points in PySCF, in four functionals in SMD water, and in ωB97M-V also in C-PCM and a vacuum, 6 runs (2 to 9 atoms): 5 to 475 s each on 4 vCPUs (AMD EPYC).", "vibrations by B3LYP-D4 in C-PCM water, in PySCF, 2 runs (9 atoms): 136 to 148 s each on 16 vCPUs (AMD EPYC).", "a search of outer waters by a learned potential (OrbMol-v2, with a cheap continuum), 2 runs (45 atoms): 561 to 637 s each on 32 vCPUs (AMD EPYC, Intel Xeon).", "relaxation with outer waters by B3LYP-D4 in C-PCM water, in PySCF, 4 runs (45 atoms): 795 to 3,048 s each on 16 vCPUs (AMD EPYC, Intel Xeon).", "a search of outer waters by a learned potential (OrbMol-v2, with a cheap continuum), with a closed-shell stand-in for the centre, 2 runs (45 atoms): 621 to 924 s each on 32 vCPUs (AMD EPYC, Intel Xeon).", "vibrations with outer waters by B3LYP-D4 in C-PCM water, in PySCF, 5 runs (45 atoms): 1,301 to 1,685 s each on 32 vCPUs (AMD EPYC).", "def2-TZVPD single points in PySCF, in three functionals in SMD water, 2 runs (45 atoms): 1,275 to 1,523 s each on 16 vCPUs (AMD EPYC).", "relaxation by B3LYP-D4 in C-PCM water, in PySCF (2 atoms): 17 s on 4 vCPUs (AMD EPYC).", "ωB97M-V/def2-QZVPPD single point in SMD water, in PySCF, 4 runs (2 to 9 atoms): 5 to 165 s each on 4 vCPUs (AMD EPYC)."]}